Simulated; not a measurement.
{"formula": "Li2SO4·H2O", "space_group": "P2_1", "property": "dielectric response", "method": {"name": "r²SCAN perturbation theory, at 0 K", "program": "dft", "known_error": "In our tests against measurements, in r²SCAN, electronic permittivities of main-group and closed-shell compounds were typically 4% too high (65 crystals), and static ones under 20 were 4% off (85, mostly measured at room temperature), but no tested crystal was molecular or hydrogen-bonded."}, "notes": ["Harmonic stretches of bonds to H lie several per cent above the real ones.", "Any group that turns in the real crystal, and would add to the static permittivity, is held here in one orientation.", "The indices and the reflectance, at normal incidence, hold well below the gap and above the vibrations, and the polarisability is by Clausius and Mossotti's relation. A single permittivity is a mean over directions, and the single index and the reflectance follow from the mean electronic permittivity. The principal indices are listed lowest first, and the birefringence is their spread.", "Tensors have x along a and y in the plane of a and b, and a Born tensor is that of the atom at its site's listed position, with a row for each direction of the field. An element's sites are numbered in the structure's order.", "The listed frequencies are harmonic, at Γ and transverse, with each degenerate set given once. Stability away from Γ wasn't calculated.", "The static permittivity is for a cell that keeps its shape, so it leaves out any part from a piezoelectric strain.", "The remaining notes are on the crystal's structure and ground state.", "The gap in r²SCAN is typically 20 to 30% too narrow, by our tests."], "values": {"static_permittivity": 5.25, "electronic_permittivity": 2.19, "ionic_permittivity": 3.06, "refractive_index": 1.48, "principal_refractive_indices": [1.465, 1.482, 1.496], "birefringence": 0.031, "reflectance_below_the_gap": 0.038, "electronic_polarisability_Å3_per_formula_unit": 6.95, "static_permittivity_tensor": [[4.42, 0, -0.2], [0, 7.06, 0], [-0.2, 0, 4.27]], "electronic_permittivity_tensor": [[2.16, 0, -0.02], [0, 2.24, 0], [-0.02, 0, 2.18]], "born_charges_e": [{"site": "Li1", "mean": 1.04, "tensor": [[0.97, 0.01, 0.08], [-0.05, 1.07, -0.09], [0.04, 0.11, 1.09]]}, {"site": "Li2", "mean": 1.09, "tensor": [[1.14, -0.03, 0.04], [0.05, 1.06, -0.08], [-0.04, 0.11, 1.06]]}, {"site": "H1", "mean": 0.53, "tensor": [[0.46, -0.23, -0.17], [-0.16, 0.61, 0.2], [-0.1, 0.18, 0.53]]}, {"site": "H2", "mean": 0.52, "tensor": [[0.33, 0, 0], [-0.05, 0.73, -0.23], [0.03, -0.23, 0.49]]}, {"site": "S", "mean": 3.39, "tensor": [[3.33, 0.02, 0], [0.14, 3.46, 0.05], [-0.05, -0.01, 3.37]]}, {"site": "O1", "mean": -1.39, "tensor": [[-0.98, 0.16, -0.24], [0.12, -1.21, 0.34], [-0.24, 0.36, -1.99]]}, {"site": "O2", "mean": -1.4, "tensor": [[-1.47, 0.23, 0.51], [0.22, -1.26, -0.33], [0.58, -0.36, -1.48]]}, {"site": "O3", "mean": -1.4, "tensor": [[-0.93, -0.17, -0.02], [-0.24, -2.21, -0.03], [0, 0, -1.06]]}, {"site": "O4", "mean": -0.99, "tensor": [[-0.86, 0.15, 0.05], [0.09, -1.17, -0.09], [0, -0.13, -0.94]]}, {"site": "O5", "mean": -1.39, "tensor": [[-2.0, -0.32, -0.27], [-0.33, -1.08, 0], [-0.24, 0.07, -1.08]]}], "infrared_active_frequencies_cm-1": [75, 88, 99, 121, 133, 139, 148, 152, 158, 170, 190, 199, 213, 222, 259, 336, 370, 382, 383, 392, 403, 403, 425, 425, 441, 455, 476, 481, 498, 501, 503, 520, 584, 610, 618, 632, 640, 644, 649, 652, 672, 748, 821, 1001, 1006, 1098, 1100, 1113, 1146, 1152, 1178, 1589, 1602, 3514, 3592, 3635, 3645], "permittivity_that_each_adds": [0.42, 0.03, 0.0, 0.01, 0.05, 0.06, 0.09, 0.07, 0.05, 0.2, 0.04, 0.05, 0.06, 0.0, 0.03, 0.06, 0.3, 0.02, 0.06, 0.34, 0.04, 0.0, 0.02, 0.02, 0.0, 0.16, 0.02, 0.04, 0.03, 0.03, 0.16, 0.0, 0.1, 0.03, 0.05, 0.0, 0.02, 0.01, 0.0, 0.01, 0.03, 0.0, 0.01, 0.0, 0.0, 0.1, 0.1, 0.02, 0.0, 0.07, 0.0, 0.01, 0.0, 0.0, 0.0, 0.01, 0.01], "other_optical_frequencies_cm-1": [], "highest_polar_longitudinal_frequency_cm-1": 3662}, "measured": ["Measured: refractive index 1.4838 (single crystal, at 667.8 nm, greatest principal value, 298 K).", "Measured: refractive index 1.477 (powder, at 589 nm, middle principal value, grain immersion in white light).", "Measured: refractive index 1.487 (powder, at 589 nm, greatest principal value, grain immersion in white light).", "Measured: size of the birefringence 0.024 (single crystal, at 1064 nm).", "Measured: size of the birefringence 0.025 (single crystal, at 532 nm).", "Measured: static permittivity 5.6 (298 K, component 11).", "Measured: static permittivity 5.6 (298 K, component eps11)."], "structure": {"cell": {"a": 5.457, "b": 4.822, "c": 8.134, "beta": 107.04}, "sites": [["Li", "2a", 0.0593, 0, 0.3953], ["Li", "2a", 0.1958, 0.51, 0.0067], ["H", "2a", 0.4714, 0.8897, 0.3152], ["H", "2a", 0.4926, 0.633, 0.5489], ["S", "2a", 0.2088, 0.0125, 0.7918], ["O", "2a", 0.0649, 0.1243, 0.6209], ["O", "2a", 0.1025, 0.1336, 0.9241], ["O", "2a", 0.1759, 0.707, 0.7899], ["O", "2a", 0.4136, 0.9631, 0.4088], ["O", "2a", 0.481, 0.0868, 0.8289]], "relaxed_in": "r²SCAN", "starting_structure": "a measured one from the Crystallography Open Database"}, "ground_state": {"method": "r²SCAN", "program": "dft", "energy_above_hull_meV_per_atom": 0, "magnetic_order": "none"}, "notes_on_the_results": {"notes": ["Of the 3.06 that the ions add to the mean permittivity, 0.42 comes from the vibration at 75 cm⁻¹ (kinetic energy 83% O), 0.34 from that at 392 cm⁻¹ (47% H, 35% Li and 18% O) and 0.30 from that at 370 cm⁻¹ (72% Li and 28% O). The polar vibrations' mean frequency, weighted by what each adds and taken over inverse squares, is 163 cm⁻¹.", "The lowest optical vibration's kinetic energy is 83% O, and the highest one's 93% H."]}, "run_times": {"this_property": ["r²SCAN DFPT Γ-point phonons, permittivity and Born charges with their ground state (20 atoms, 48 k-points, further k-points of its own for the field's response): 35 s on 16 vCPUs (Intel Xeon)."]}}